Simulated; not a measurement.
{"formula": "BaYAuS3", "space_group": "Cmcm", "property": "orbital make-up of the electronic states", "method": {"name": "r²SCAN, with Löwdin's projections of the states", "program": "our DFT code", "known_error": "In our tests on 61 crystals, our DFT code and VASP agreed within 0.05 eV on a centre and 1 point on a share nine times in ten, but another choice of orbitals often changes a share by 10 to 60% of itself, and typically moves a centre by 0.1 eV, or by 0.3 for an early metal's d and 0.7 for a metal's p."}, "notes": ["Our DFT code projects the states on free atoms' orbitals, made orthogonal by Löwdin's method, and our own script averages over energy, so counts and shares are approximate.", "A shell's centre is the mean energy of the middle 80% of its filled states, over all its element's atoms, and its marks are the means around their 10% and 90% points. Its count includes its share of the bonds, so a formally empty shell has one too.", "Energies are from the valence-band top, and states are counted down to −12 eV, or −17 for Ba 5p, Y 4d and S 3p. A shell may have gaps between its marks, so its centre is a mean and needn't be a level. Weight in a distant band can pull a mark far out, and the centre too.", "The shares of the highest filled and the lowest empty state are means over any states that are degenerate with them. Those within 0.3 eV can differ, since a flatter band nearby can outweigh that state.", "The rest of the states lies in shells that aren't named, such as most elements' outer s, or in no orbital, as between the atoms. Most metals' empty p shells aren't projected on, so their neighbours' counts and shares take in part of that weight.", "The empty d shell of Ba is projected on for the shares, and not for the counts.", "The d shells of Ba and Y are wide enough to take in part of the neighbours' states, so their weight in the filled states can be too high.", "These states are calculated without spin–orbit coupling, which would split Au 5d and Ba 5p.", "The remaining notes are on the crystal's structure and ground state.", "The gap in r²SCAN is typically 20 to 30% too narrow, by our tests."], "structure": {"cell": {"a": 4.101, "b": 13.729, "c": 10.342}, "sites": [["Ba", "4c", 0, 0.2541, 0.25], ["Y", "4a", 0, 0, 0], ["Au", "4c", 0, 0.5402, 0.25], ["S", "4c", 0, 0.9248, 0.25], ["S", "8f", 0, 0.3651, 0.5484]], "relaxed_in": "r²SCAN", "starting_structure": "a calculated one from the Open Quantum Materials Database"}, "values": {"filled_shells": {"Ba 5p": {"electrons_per_atom": 6.0, "centre_eV": -12.76, "lower_mark_eV": -13.6, "upper_mark_eV": -11.9}, "Y 4d": {"electrons_per_atom": 1.8, "centre_eV": null, "lower_mark_eV": null, "upper_mark_eV": -1.1}, "Au 5d": {"electrons_per_atom": 9.6, "centre_eV": -3.7, "lower_mark_eV": -4.9, "upper_mark_eV": -1.0}, "S 3p": {"electrons_per_atom": 5.0, "centre_eV": -2.58, "lower_mark_eV": -4.8, "upper_mark_eV": -0.7}}, "shares_within_0.3_eV_of_the_valence_band_top_percent": {"S 3p": 70, "Au 5d": 23, "Ba 5d": 3, "Y 4d": 1, "the rest": 2}, "shares_within_0.3_eV_of_the_conduction_band_bottom_percent": {"Y 4d": 48, "Ba 5d": 33, "S 3p": 7, "Au 5d": 4, "the rest": 8}, "shares_of_the_highest_filled_state_percent": {"S 3p": 75, "Au 5d": 21, "Ba 5d": 3, "the rest": 1}, "shares_of_the_lowest_empty_state_percent": {"Y 4d": 47, "Ba 5d": 33, "Au 5d": 6, "S 3p": 6, "the rest": 9}}, "ground_state": {"method": "r²SCAN", "program": "our DFT code", "energy_above_hull_meV_per_atom": 72, "magnetic_order": "none"}, "notes_on_the_results": {"notes": ["Part of Y 4d lies far down, among the s bands, which pull its lower mark down to −11.7 eV, and can pull its centre too, which comes out at −3.64 eV, so neither is given as a value.", "The highest energy at which Ba 5p holds most of the states is −12.55 eV, with no empty range between that and the next filled states.", "The remaining notes are on the crystal's structure and ground state.", "The crystal's relaxation began in space group Pnma with 24 atoms in the primitive cell, and ended within 0.03 Å of the higher symmetry of space group Cmcm."]}, "run_times": {"this_property": ["Our DFT code, r²SCAN single point with density of states, 2 runs (12 atoms, 147 k-points, 1,176-point k-mesh for the density of states): 41 to 62 s each on 16 vCPUs (Intel Xeon).", "Of these, the runs added for the analysis of the shells (methods run: r²SCAN) used 17 vCPU-minutes.", "Of these, the runs added for the analysis of the band edges (methods run: r²SCAN) used 11 vCPU-minutes.", "A calculation may also rest on runs that weren't added for it."]}}